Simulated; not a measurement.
{"formula": "Sc12Co5Al", "space_group": "Immm", "property": "relaxed structure and formation energy", "method": {"name": "r²SCAN", "program": "dft", "known_error": "On magnetic metals in our tests, it missed measured formation enthalpies by 0.08 eV per atom and volumes by 2% on average. Its competing phases and elements may have used any of our builds. Put on one zero, their energies agreed within 0.13 meV per atom in nine of ten, but about one magnetic run in fifty ended in another state."}, "notes": ["A learned potential took the relaxation's first steps, and DFT finished it. No distortion of lower symmetry was looked for, except any that an order of spins or orbitals brings, so the crystal may be unstable against one.", "The hull is built from a list of measured and predicted phases of these elements, in the same method. Most of those were relaxed by a learned potential and then loosely by DFT, which in a few left the potential's cell as it was.", "In our tests the cohesive energies of 22 transition metals missed by 0.4 eV per atom on average, and a compound carries its elements' errors in proportion.", "The states at the Fermi level are averaged over about 0.1 eV.", "A label such as Sc1 counts that element's sites, in the structure's order.", "The formation energy is relative to hcp Sc (ferromagnetic in r²SCAN, unlike the real metal; the moments lower that metal by about 40 meV per Sc atom), ferromagnetic fcc Co (lower in r²SCAN than its usual form) and fcc Al.", "Our list of phases has no other structure of this formula, so none was compared.", "r²SCAN puts the magnetic metals Cr, Fe and Co too low in energy beside many of their compounds, so one that has been made can seem unstable, most of all where that element is among its competing phases. In our tests, the formation energies of CoSb, Co₂P, Zr₂Co, HfCo₂, FeGe, FeSi and Cr₃Si lay about 0.1 to 0.2 eV per atom above measured ones, but those of Pt's alloys with Cr or Fe (CrPt₃, FePt, FePt₃ and Fe₃Pt) lay about as far below.", "r²SCAN can give a metal moments that are too large, or that the real one lacks, and can choose the wrong order."], "structure": {"cell": {"a": 8.716, "b": 8.619, "c": 9.187}, "sites": [["Sc", "8l", 0, 0.3065, 0.3228], ["Sc", "8m", 0.1926, 0, 0.2273], ["Sc", "8n", 0.1826, 0.2789, 0], ["Co", "2a", 0, 0, 0], ["Co", "4e", 0.3492, 0, 0], ["Co", "4j", 0.5, 0, 0.3813], ["Al", "2c", 0.5, 0.5, 0]], "relaxed_in": "r²SCAN", "before_relaxation": {"source": "a calculated one from the Alexandria database", "space_group": "Immm", "cell": {"a": 8.631, "b": 8.656, "c": 9.223}, "sites": [["Sc", "8l", 0, 0.3035, 0.3213], ["Sc", "8m", 0.1921, 0, 0.2266], ["Sc", "8n", 0.1829, 0.2782, 0], ["Co", "2a", 0, 0, 0], ["Co", "4e", 0.3519, 0, 0], ["Co", "4j", 0.5, 0, 0.3796], ["Al", "2c", 0.5, 0.5, 0]]}}, "values": {"formation_energy_eV_per_atom": -0.213, "energy_above_hull_meV_per_atom": 17, "cohesive_energy_eV_per_atom": 4.41, "band_gap_eV": 0.0, "states_at_fermi_level_per_eV_per_atom": 0.74, "unenhanced_sommerfeld_coefficient_mJ_per_K2_per_mol_of_atoms": 1.74, "density_g_per_cm3": 4.14, "volume_Å3_per_atom": 19.17, "magnetic_order": "antiferromagnetic", "kind_of_order_is_decided_in_this_method": true, "net_moment_μB_per_formula_unit": 0.0, "dimensions_of_bonding": 3, "is_polar": false, "nearest_neighbours_Å": {"Co–Co": 2.18, "Sc–Co": 2.49, "Sc–Al": 3.02}, "neighbours": {"Sc1": "3 Co (1 at 2.51 and 2 at 2.68 Å), 1 Al at 3.10 Å and 10 Sc at 3.19 to 3.37 Å", "Sc2": "3 Co (1 at 2.49, 1 at 2.68 and 1 at 3.03 Å, the nearest two 72° apart), 1 Al at 3.02 Å and 9 Sc at 3.19 to 3.36 Å", "Sc3": "4 Co (2 at 2.71, 1 at 2.81 and 1 at 2.88 Å), 9 Sc at 3.18 to 3.37 Å and 1 Al at 3.36 Å", "Co1": "8 Sc (4 at 2.68 and 4 at 2.88 Å) and 2 Co at 3.04 Å", "Co2": "8 Sc (2 at 2.49, 4 at 2.68 and 2 at 2.81 Å) and 2 Co at 2.63 and 3.04 Å", "Co3": "1 Co at 2.18 Å and 8 Sc (2 at 2.51, 4 at 2.71 and 2 at 3.03 Å)", "Al": "12 Sc (4 at 3.02, 4 at 3.10 and 4 at 3.36 Å) [icosahedron]"}, "lowest_mixture_of_other_formulas": [{"formula": "ScCo", "space_group": "Pm-3m", "share_of_atoms": 0.556, "formation_energy_eV_per_atom": -0.295, "structure_is_from": "the Materials Project"}, {"formula": "Sc3Al", "space_group": "P6_3/mmc", "share_of_atoms": 0.222, "formation_energy_eV_per_atom": -0.295, "structure_is_from": "the Materials Project"}, {"formula": "Sc", "share_of_atoms": 0.222}], "energy_above_that_mixture_meV_per_atom": 17}, "notes_on_the_results": {"notes": ["The relaxed crystal is itself among the listed phases, one from Alexandria."]}, "run_times": {"relaxation_and_ground_state": ["The learned potential PET-OMat, first guess at the structure, which DFT may not use (18 atoms): 8 s on 4 vCPUs (Intel Xeon).", "r²SCAN single point (18 atoms, 3×3×3 k-mesh, spin-polarised): 6.0 min on 4 vCPUs (AMD EPYC).", "r²SCAN single point (36 atoms, 96 k-points, spin-polarised, light settings): 4.2 min on 16 vCPUs (AMD EPYC).", "r²SCAN relaxation (18 atoms, 108 k-points, spin-polarised, 5 steps): 44 s on 16 vCPUs (AMD EPYC).", "r²SCAN single point (18 atoms, 5×5×5 k-mesh, light settings): 18 s on 4 vCPUs (AMD EPYC).", "r²SCAN single point, 14 runs (spin-polarised): from 18 s (18 atoms, 192 k-points, light settings) to 3.0 min (36 atoms, 96 k-points, light settings) on 16 vCPUs (AMD EPYC), summing to 16 min.", "r²SCAN single point with band energies (36 atoms, 128 k-points, bands at 92 k-points, spin-polarised): 3.3 min on 16 vCPUs (AMD EPYC).", "Together these used 7.0 vCPU-hours."]}}